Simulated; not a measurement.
{"formula": "Y5Co2O12", "space_group": "P1", "property": "surface energy and band edges", "of": {"face": "(0 0 1)", "terminations": ["Y, with 2 O at 0.46 Å beneath it as cut", "YO2, with 2 O at 0.63 Å beneath it as cut"]}, "method": {"name": "r²SCAN+U (U = 2.3 eV on Co) on a slab", "program": "dft"}, "notes": ["The cut breaks 17.3 Y–O (2.27 to 2.37 Å) bonds per nm², for the two new faces together.", "The slab's two sides differ, so its energy and stress are their means, and any pair of numbers is in the order of the terminations.", "With a U, the d or f electrons at a face may have several states, and no other was sought.", "The slab is bare and stoichiometric. A learned potential (PET-OMat) chose its cut.", "The remaining notes are on the crystal's structure and ground state.", "In our tests on oxides, the gap in r²SCAN with a U missed measured ones by 0.5 eV on average, and was about as often too wide as too narrow.", "r²SCAN+U can choose the wrong magnetic order, or give one to a crystal that really has none.", "With a U, an order of the d orbitals can distort a crystal far more than it really does."], "caution": "Some of these results are doubtful; see the notes after them.", "structure": {"cell": {"a": 5.716, "b": 6.695, "c": 7.147, "alpha": 105.46, "beta": 90.1, "gamma": 115.22}, "sites": [["Y", "1a", 0, 0, 0], ["Y", "1a", 0.0016, 0.9947, 0.4781], ["Y", "1a", 0.3071, 0.6119, 0.1426], ["Y", "1a", 0.6125, 0.2241, 0.2872], ["Y", "1a", 0.617, 0.227, 0.809], ["Co", "1a", 0.0725, 0.611, 0.6441], ["Co", "1a", 0.5601, 0.6114, 0.6429], ["O", "1a", 0.2084, 0.9223, 0.7202], ["O", "1a", 0.2103, 0.9157, 0.2185], ["O", "1a", 0.3107, 0.6131, 0.8162], ["O", "1a", 0.3143, 0.6094, 0.4739], ["O", "1a", 0.404, 0.3051, 0.065], ["O", "1a", 0.4091, 0.2916, 0.566], ["O", "1a", 0.7107, 0.918, 0.2212], ["O", "1a", 0.7282, 0.9311, 0.7217], ["O", "1a", 0.8115, 0.6118, 0.8172], ["O", "1a", 0.8155, 0.611, 0.4668], ["O", "1a", 0.8972, 0.3001, 0.5657], ["O", "1a", 0.9067, 0.308, 0.0683]], "relaxed_in": "r²SCAN+U (U = 2.3 eV on Co)", "starting_structure": "a guess, made by putting other elements into another crystal's structure, and relaxing or resizing it with learned potentials", "slab": {"atoms": 114, "thickness_A": 20.5, "surface_cell": {"a": 6.7, "b": 10.5, "gamma": 80.0}}}, "values": {"mean_surface_energy_J_per_m2": null, "ionisation_energy_eV": null, "electron_affinity_eV": null}, "ground_state": {"method": "r²SCAN+U", "program": "dft", "energy_above_hull_meV_per_atom": 17, "magnetic_order": "antiferromagnetic"}, "notes_on_the_results": {"notes": ["Those differ slightly, which adds to the error of any difference between the runs, and can by itself fail a check.", "As cut, the slab has an electric field inside, from a polar cut or from charge that passes between its sides, and it wasn't relaxed. Another termination of this face needn't have one. Such a field tilts a slab's levels, and makes its energy depend on its thickness. Its electrons may also have filled other orbitals than the crystal's, which can itself give a field. So its figures are unreliable, and none is given as a value.", "The remaining notes are on the crystal's structure and ground state.", "The crystal's structure is within 0.1 Å of space group C2.", "The crystal's relaxation began in space group C2/m with 19 atoms in the primitive cell, and didn't keep that symmetry."], "on_the_method": {"known_error": "None applies, since it gives no value."}}, "run_times": {"this_property": ["The learned potential PET-OMat, first guess at the structure, which DFT may not use (38 atoms): 9 s on 4 vCPUs (AMD EPYC).", "The learned potential PET-OMat, screening and relaxations of candidate slabs, 4 runs: from 78 s (at most 96 atoms, 1 face) to 11 min (at most 200 atoms, 8 faces) on 16 vCPUs, summing to 19 min.", "r²SCAN+U single point, out of memory, 4 runs (spin-polarised, cell with vacuum): from 10 s (114 atoms, 15 k-points) to 15 s (114 atoms, 16 k-points) on 32 vCPUs (Intel Xeon), summing to 55 s.", "r²SCAN+U single point, with its SCF unconverged, 3 runs (114 atoms, spin-polarised, cell with vacuum): from 80 min (15 k-points) to 1.8 h (16 k-points) on 32 vCPUs (Intel Xeon), summing to 4.6 h.", "r²SCAN+U single point (114 atoms, 16 k-points, spin-polarised, cell with vacuum): 88 min on 32 vCPUs (Intel Xeon).", "r²SCAN+U single point, 9 runs (spin-polarised): from 33 s (76 atoms, 4 k-points, cell with vacuum) to 48 min (114 atoms, 36 k-points, cell with vacuum) on 16 vCPUs, summing to 2.1 h.", "r²SCAN+U single point (114 atoms, 54 k-points, spin-polarised, cell with vacuum): 34 min on 32 vCPUs (AMD EPYC).", "r²SCAN+U relaxation in a fixed cell, 3 runs (spin-polarised, 6 steps): from 2.2 min (76 atoms, 9 k-points, cell with vacuum) to 4.0 min (114 atoms, 9 k-points, cell with vacuum) on 16 vCPUs (AMD EPYC), summing to 9.2 min.", "r²SCAN+U single point with band energies, 3 runs (spin-polarised): from 22 s (38 atoms, 18 k-points, bands at 1 k-point) to 4.3 min (114 atoms, 16 k-points, bands at 14 k-points, cell with vacuum) on 16 vCPUs (AMD EPYC), summing to 5.4 min.", "HSE06 single point with band energies (38 atoms, 18 k-points, bands at 6 k-points, spin-polarised): 4.3 min on 32 vCPUs (Intel Xeon).", "HSE06 single point (76 atoms, 4 k-points, spin-polarised, cell with vacuum): 4.5 h on 32 vCPUs (Intel Xeon).", "Together these used 403 vCPU-hours.", "These runs were for 6 cuts of its faces together."]}}